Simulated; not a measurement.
{"formula": "ZrTiPd", "space_group": "I4mm", "property": "relaxed structure and formation energy", "method": {"name": "r²SCAN", "program": "dft", "known_error": "On alloys and other crystals with few anions or none in our tests, it missed measured formation enthalpies by 0.05 eV per atom and volumes by 1.5% on average. Its competing phases and elements may have used any of our builds. Put on one zero, their energies agreed within 0.13 meV per atom in nine of ten, but about one magnetic run in fifty ended in another state."}, "notes": ["A learned potential took the relaxation's first steps, and DFT finished it. No distortion of lower symmetry was looked for, except any that an order of spins or orbitals brings, so the crystal may be unstable against one.", "The hull is built from a list of measured and predicted phases of these elements, in the same method. Most of those were relaxed by a learned potential and then loosely by DFT, which in a few left the potential's cell as it was.", "In our tests the cohesive energies of 22 transition metals missed by 0.4 eV per atom on average, and a compound carries its elements' errors in proportion.", "The states at the Fermi level are averaged over about 0.1 eV.", "The formation energy is relative to ω-Zr (lower in r²SCAN than its usual form), ω-Ti (lower in r²SCAN than its usual form) and fcc Pd (ferromagnetic in r²SCAN, unlike the real metal; the moments lower that metal by about 10 meV per Pd atom)."], "values": {"formation_energy_eV_per_atom": -0.448, "energy_above_hull_meV_per_atom": 24, "cohesive_energy_eV_per_atom": 5.27, "band_gap_eV": 0.0, "states_at_fermi_level_per_eV_per_atom": 0.8, "unenhanced_sommerfeld_coefficient_mJ_per_K2_per_mol_of_atoms": 1.88, "density_g_per_cm3": 7.55, "volume_Å3_per_atom": 18.0, "magnetic_order": "none", "dimensions_of_bonding": 3, "is_polar": true, "nearest_neighbours_Å": {"Ti–Pd": 2.7, "Zr–Pd": 2.95}, "neighbours": {"Zr": "5 Pd (4 at 2.95 and 1 at 3.43 Å), 5 Ti (4 at 2.97 and 1 at 3.40 Å) and 4 Zr at 3.18 Å", "Ti": "4 Pd at 2.70 Å, 5 Zr (4 at 2.97 and 1 at 3.40 Å) and 4 Ti at 3.18 Å", "Pd": "4 Ti at 2.70 Å, 5 Zr (4 at 2.95 and 1 at 3.43 Å) and 4 Pd at 3.18 Å"}, "lowest_mixture_of_other_formulas": [{"formula": "Ti2Pd", "space_group": "I4/mmm", "share_of_atoms": 0.5, "formation_energy_eV_per_atom": -0.453, "structure_is_from": "the Materials Project"}, {"formula": "Zr2Pd", "space_group": "I4/mmm", "share_of_atoms": 0.5, "formation_energy_eV_per_atom": -0.49, "structure_is_from": "the Materials Project"}], "energy_above_that_mixture_meV_per_atom": 24}, "structure": {"cell": {"a": 3.181, "c": 10.676}, "sites": [["Zr", "2a", 0, 0, 0], ["Ti", "2a", 0, 0, 0.3187], ["Pd", "2a", 0, 0, 0.6783]], "relaxed_in": "r²SCAN", "before_relaxation": {"source": "a calculated one from the Alexandria database", "space_group": "I4mm", "cell": {"a": 3.196, "c": 10.701}, "sites": [["Zr", "2a", 0, 0, 0], ["Ti", "2a", 0, 0, 0.3195], ["Pd", "2a", 0, 0, 0.6799]]}}, "notes_on_the_results": {"notes": ["Another structure of this formula, one from the Materials Project in space group Amm2, lies 25 meV per atom above the crystal.", "Weak moments appear on a coarse mesh of k-points, but not on the finest."]}, "run_times": {"relaxation_and_ground_state": ["The learned potential PET-MAD, first guess at the structure, which DFT may not use (3 atoms): 11 s on 4 vCPUs (Intel Xeon).", "r²SCAN single point, 12 runs: from 6 s (3 atoms, 576 k-points, light settings) to 24 s (6 atoms, 288 k-points, spin-polarised, light settings) on 4 vCPUs (AMD EPYC), summing to 2.6 min.", "r²SCAN relaxation (3 atoms, 800 k-points, spin-polarised, 5 steps): 32 s on 4 vCPUs (AMD EPYC).", "r²SCAN relaxation, 3 runs (3 atoms, 3,888 k-points): from 16 s (8 steps) to 37 s (spin-polarised, 7 steps) on 16 vCPUs (AMD EPYC), summing to 86 s.", "r²SCAN single point with band energies (3 atoms, 800 k-points, bands at 346 k-points): 12 s on 4 vCPUs (AMD EPYC).", "Together these used 37 vCPU-minutes."]}}